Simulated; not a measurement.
{"formula": "In2O(PO4)", "space_group": "P-1", "property": "Raman spectrum", "method": {"name": "harmonic modes at Γ, from force constants, Born charges and Raman tensors by perturbation theory in r²SCAN, with Placzek's formula for a powder's areas at 532 nm and 300 K, off resonance", "program": "The DFT code, with our own scripts for the modes, their symmetries and their areas", "known_error": "In our tests on 40 insulators, half of 110 measured Raman lines were met within 1.4%, and nine in ten within 7%; the line of largest area was the one that is measured strongest in 8 of 10 crystals (whose spectra we took from memory), and no efficiency was set against a measured one."}, "notes": ["Strongest means of largest area. Widths aren't calculated, and a narrow line may stand taller.", "Only a few kinds of bond are examined in naming a mode's motion, so it may also stretch others.", "The remaining notes are on the crystal's structure and ground state.", "The gap in r²SCAN is typically 20 to 30% too narrow, by our tests."], "caution": "Some of these results are doubtful; see the notes after them.", "structure": {"cell": {"a": 5.259, "b": 6.368, "c": 6.832, "alpha": 107.64, "beta": 109.26, "gamma": 95.76}, "sites": [["In", "2i", 0.0693, 0.2878, 0.0127], ["In", "2i", 0.3332, 0.8689, 0.7297], ["P", "2i", 0.334, 0.3195, 0.6042], ["O", "2i", 0.1014, 0.3064, 0.3896], ["O", "2i", 0.2085, 0.1752, 0.7112], ["O", "2i", 0.2559, 0.9865, 0.0359], ["O", "2i", 0.4216, 0.7674, 0.4375], ["O", "2i", 0.4434, 0.5639, 0.7749]], "relaxed_in": "r²SCAN", "starting_structure": "a measured one from the Crystallography Open Database"}, "values": {"lines_allowed_by_symmetry": 24, "strongest_line_cm-1": 163, "strongest_line_percent_of_area": 31, "strongest_line_efficiency_1e-9_per_cm_per_sr": 190, "total_efficiency_1e-9_per_cm_per_sr": 620, "lines": [{"frequency_cm-1": 72, "symmetry": "Ag", "area_percent_of_strongest": 24, "kinetic_energy_and_motion": "In 94%"}, {"frequency_cm-1": 107, "symmetry": "Ag", "area_percent_of_strongest": 8, "kinetic_energy_and_motion": "In 90%"}, {"frequency_cm-1": 134, "symmetry": "Ag", "area_percent_of_strongest": 8, "kinetic_energy_and_motion": "In 91%"}, {"frequency_cm-1": 145, "symmetry": "Ag", "area_percent_of_strongest": 4, "kinetic_energy_and_motion": "In 70%, O 21%"}, {"frequency_cm-1": 163, "symmetry": "Ag", "area_percent_of_strongest": 100, "kinetic_energy_and_motion": "In 54%, O 40%"}, {"frequency_cm-1": 168, "symmetry": "Ag", "area_percent_of_strongest": 36, "kinetic_energy_and_motion": "In 50%, O 41%"}, {"frequency_cm-1": 204, "symmetry": "Ag", "area_percent_of_strongest": 12, "kinetic_energy_and_motion": "O 58%, P 24%, In 18%; shifts PO₄ groups"}, {"frequency_cm-1": 218, "symmetry": "Ag", "area_percent_of_strongest": 28, "kinetic_energy_and_motion": "In 70%, O 27%"}, {"frequency_cm-1": 220, "symmetry": "Ag", "area_percent_of_strongest": 7, "kinetic_energy_and_motion": "O 89%; turns PO₄ groups"}, {"frequency_cm-1": 247, "symmetry": "Ag", "area_percent_of_strongest": 2, "kinetic_energy_and_motion": "O 72%, P 18%; shifts PO₄ groups"}, {"frequency_cm-1": 308, "symmetry": "Ag", "area_percent_of_strongest": 18, "kinetic_energy_and_motion": "O 71%, In 17%"}, {"frequency_cm-1": 346, "symmetry": "Ag", "area_percent_of_strongest": 6, "kinetic_energy_and_motion": "O 96%; stretches In–O"}, {"frequency_cm-1": 364, "symmetry": "Ag", "area_percent_of_strongest": 5, "kinetic_energy_and_motion": "O 74%; stretches In–O"}, {"frequency_cm-1": 406, "symmetry": "Ag", "area_percent_of_strongest": 11, "kinetic_energy_and_motion": "O 98%; stretches In–O"}, {"frequency_cm-1": 423, "symmetry": "Ag", "area_percent_of_strongest": 4, "kinetic_energy_and_motion": "O 97%; bends PO₄ groups"}, {"frequency_cm-1": 453, "symmetry": "Ag", "area_percent_of_strongest": 5, "kinetic_energy_and_motion": "O 94%; bends PO₄ groups"}, {"frequency_cm-1": 571, "symmetry": "Ag", "area_percent_of_strongest": 2, "kinetic_energy_and_motion": "O 79%, P 20%; bends PO₄ groups"}, {"frequency_cm-1": 594, "symmetry": "Ag", "area_percent_of_strongest": 7, "kinetic_energy_and_motion": "O 79%, P 20%; bends PO₄ groups"}, {"frequency_cm-1": 603, "symmetry": "Ag", "area_percent_of_strongest": 2, "kinetic_energy_and_motion": "O 78%, P 21%; bends PO₄ groups"}, {"frequency_cm-1": 636, "symmetry": "Ag", "area_percent_of_strongest": 3, "kinetic_energy_and_motion": "O 95%; stretches In–O"}, {"frequency_cm-1": 965, "symmetry": "Ag", "area_percent_of_strongest": 13, "kinetic_energy_and_motion": "O 95%; stretches P–O"}, {"frequency_cm-1": 980, "symmetry": "Ag", "area_percent_of_strongest": 9, "kinetic_energy_and_motion": "O 60%, P 40%; stretches P–O antisymmetrically"}, {"frequency_cm-1": 999, "symmetry": "Ag", "area_percent_of_strongest": 6, "kinetic_energy_and_motion": "O 58%, P 42%; stretches P–O antisymmetrically"}, {"frequency_cm-1": 1060, "symmetry": "Ag", "area_percent_of_strongest": 4, "kinetic_energy_and_motion": "O 59%, P 41%; stretches P–O antisymmetrically"}], "optical_modes_by_where_symmetry_allows_them": {"Raman": "24Ag", "infrared": "21Au"}, "mean_electronic_permittivity": 3.96}, "ground_state": {"method": "r²SCAN", "program": "dft", "energy_above_hull_meV_per_atom": 0, "magnetic_order": "none"}, "notes_on_the_results": {"notes": ["In the vibration at 163 cm⁻¹, with the largest move of an atom taken as 0.1 Å, the first-order changes of length include −0.05 to +0.05 Å for In–O (2.12 to 2.49 Å long, and changing most at 2.41) and −0.02 to +0.10 Å for In–In (2.91 to 3.49 Å long, and changing most at 3.30).", "For the three strongest lines, the sites with at least 15% of the kinetic energy are: In2 (37%), O2 (17%) and In1 (16%) in the Ag line at 163 cm⁻¹; In1 (26%) and In2 (24%) in the Ag line at 168 cm⁻¹; In1 (47%) and In2 (24%) in the Ag line at 218 cm⁻¹. An element's sites are numbered in the structure's order.", "With a least direct gap of only 2.97 eV in r²SCAN, the Raman strengths are rough, and in our test a gap of 1.2 eV gave ZnO the wrong strongest line. They grow fast as a gap narrows, so any error in the gap shows in them, and a laser of 2.33 eV that is near the real gap, or above it, gives other strengths, by resonance.", "A separate calculation of its harmonic spectrum, by frozen waves, found no imaginary mode at its own wavevectors."]}, "run_times": {"this_property": ["r²SCAN DFPT Γ-point phonons, permittivity and Born charges with their ground state (16 atoms, 80 k-points, further k-points of its own for the field's response): 50 s on 16 vCPUs (AMD EPYC).", "r²SCAN DFPT Raman tensors and χ⁽²⁾ with their ground state (16 atoms, 80 k-points, further k-points of its own for the field's response): 2.9 min on 16 vCPUs (AMD EPYC).", "Together these used 59 vCPU-minutes."]}}